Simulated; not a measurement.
{"formula": "Tl2PbGeS4", "space_group": "P2_1/c", "property": "surface energy and band edges", "of": {"face": "(0 1 0)", "termination": "Tl, with S at 0.44 Å, 2 S (out of GeS2) at 0.69 Å, Ge (out of GeS2) at 1.23 Å, TlPb at 2.74 Å, S at 3.04 Å, S at 3.47 Å, TlPb at 3.77 Å, Tl at 4.53 Å, S at 4.96 Å, GeS2 at 5.24 Å and GeS2 at 5.80 Å beneath it as cut"}, "method": {"name": "r²SCAN+rVV10 on a slab, with HSE06 for the band edges that are marked so", "program": "dft", "known_error": "In our tests on ten faces, ionisation energies were on average 0.4 eV off in HSE06 and 0.8 in r²SCAN, and up to 1.1 and 1.7 too low (MgO), and seven faces' affinities 0.3 and 0.4 eV off on average, and up to 0.9 and 1.2; the surface energy is untested."}, "notes": ["The cut isn't flat, but goes round some atoms.", "The slab is bare and stoichiometric. A learned potential (PET-OMat) chose its cut and starting positions, from which r²SCAN+rVV10 relaxed it, with its middle held. A reconstruction may have been missed.", "The remaining notes are on the crystal's structure and ground state.", "The gap in r²SCAN+rVV10 is typically 20 to 30% too narrow, by our tests.", "With spin–orbit coupling a gap in r²SCAN+rVV10 is usually too narrow, so it needn't be nearer the real one than the gap without."], "caution": "The crystal's structure or ground state is in some doubt; see the notes after the results.", "values": {"surface_energy_J_per_m2": 0.41, "ionisation_energy_eV": 5.73, "electron_affinity_eV": 3.64, "ionisation_energy_hse06_eV": 5.94, "electron_affinity_hse06_eV": 3.46, "gap_at_face_eV": 2.1, "tensile_surface_stress_averaged_over_directions_N_per_m": 0.2, "outer_atoms_move_out_from_slab_middle_A": {"Tl": -0.12}}, "structure": {"cell": {"a": 10.473, "b": 9.057, "c": 8.906, "beta": 94.06}, "sites": [["Tl", "4e", 0.0544, 0.1909, 0.0635], ["Tl", "4e", 0.2263, 0.6097, 0.9025], ["Pb", "4e", 0.4481, 0.1959, 0.1016], ["Ge", "4e", 0.26, 0.0267, 0.794], ["S", "4e", 0.0778, 0.534, 0.1758], ["S", "4e", 0.2665, 0.2262, 0.3188], ["S", "4e", 0.2939, 0.5616, 0.5255], ["S", "4e", 0.4228, 0.5325, 0.1596]], "relaxed_in": "r²SCAN+rVV10", "starting_structure": "a measured one from the Crystallography Open Database", "slab": {"atoms": 96, "thickness_A": 27.2, "surface_cell": {"a": 8.91, "b": 10.47, "gamma": 85.9}}}, "ground_state": {"method": "r²SCAN+rVV10", "program": "dft", "energy_above_hull_meV_per_atom": 0, "magnetic_order": "none"}, "notes_on_the_results": {"notes": ["The cut breaks 10.7 Tl–S (3.13 to 3.50 Å) and 4.3 Pb–S (2.85 to 3.24 Å) bonds per nm², besides 3.2 Tl–Tl (3.48 to 3.79 Å) contacts, for the two new faces together.", "The values leave out spin–orbit coupling, which takes the crystal's gap from 2.10 to 1.75 eV, and can move both band edges.", "The remaining notes are on the crystal's structure and ground state.", "The ground state's band edges weren't searched for again with spin–orbit coupling, so its gap with that may be too wide."]}, "run_times": {"this_property": ["The learned potential PET-OMat, first guess at the structure, which DFT may not use (32 atoms): 19 s on 4 vCPUs (AMD EPYC).", "The learned potential PET-OMat, screening and relaxations of candidate slabs, 3 runs (at most 128 atoms): from 2.2 min (1 face) to 12 min (15 faces) on 16 vCPUs (AMD EPYC), summing to 18 min.", "r²SCAN+rVV10 relaxation in a fixed cell, 8 runs (cell with vacuum): from 27 s (32 atoms, 4 k-points, 5 steps) to 6.3 min (192 atoms, 2 k-points, 6 steps) on 16 vCPUs, summing to 17 min.", "r²SCAN+rVV10 single point, 14 runs: from 8 s (32 atoms, 18 k-points) to 1.7 min (192 atoms, 3 k-points, cell with vacuum) on 16 vCPUs, summing to 9.3 min.", "r²SCAN+rVV10 single point (32 atoms, 4 k-points, cell with vacuum): 31 s on 4 vCPUs (Intel Xeon).", "r²SCAN+rVV10 single point with band energies, 5 runs: from 7 s (32 atoms, 12 k-points, bands at 1 k-point) to 8.0 min (192 atoms, 3 k-points, bands at 9 k-points, cell with vacuum) on 16 vCPUs (AMD EPYC), summing to 14 min.", "r²SCAN+rVV10 single point with band energies (32 atoms, 8 k-points, bands at 1 k-point): 21 s on 4 vCPUs (Intel Xeon).", "HSE06 single point with band energies (32 atoms, 12 k-points, bands at 5 k-points): 74 s on 32 vCPUs (Intel Xeon).", "HSE06 single point, 4 runs (cell with vacuum): from 42 s (32 atoms, 4 k-points) to 24 min (128 atoms, 2 k-points) on 16 vCPUs, summing to 39 min.", "Together these used 27 vCPU-hours.", "These runs were for 4 cuts of its faces together."]}}